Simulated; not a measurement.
{"formula": "SrCo2GeN", "space_group": "Cmcm", "property": "electric field gradients and quadrupole couplings", "method": {"name": "r²SCAN", "program": "dft", "known_error": "In our tests on 74 crystals, none a known magnet or with a U, 83 quadrupole couplings lay typically 10% from the measured ones, but small ones can be far off, and in four salts with nearly degenerate d orbitals Fe's Mössbauer splittings were mostly 1.6 to 3 times too large."}, "notes": ["The gradients are for atoms at rest. Vzz is the tensor's principal value of largest size. A coupling is the size of eQVzz/h, for the isotope's tabulated quadrupole moment Q (Stone, IAEA, INDC(NDS)-0833, 2021).", "The gradients are those of the magnetic state, whose order, uneven filling of the orbitals or slight distortion can give a site a gradient or an asymmetry that the structure's symmetry forbids. Where it makes a site's atoms differ, the largest is given. An NQR line leaves out the hyperfine field of that order, which would split it.", "The remaining notes are on the crystal's structure and ground state.", "r²SCAN can give a metal moments that are too large, or that the real one lacks, and can choose the wrong order.", "r²SCAN puts the magnetic metals Cr, Fe and Co too low in energy beside many of their compounds, so this crystal's energy above the hull may be too high."], "caution": "Some of these results are doubtful; see the notes after them.", "structure": {"cell": {"a": 3.903, "b": 10.912, "c": 6.89}, "sites": [["Sr", "4c", 0, 0.449, 0.25], ["Co", "8f", 0, 0.1574, 0.0575], ["Ge", "4c", 0, 0.7279, 0.25], ["N", "4a", 0, 0, 0]], "relaxed_in": "r²SCAN", "starting_structure": "a calculated one from the Alexandria database"}, "values": {"sites": {"Sr": {"Vzz_1e21_V_per_m2": -4.42, "asymmetry": 0.06, "isotope": "87Sr", "quadrupole_coupling_size_MHz": 32.6, "highest_NQR_line_MHz": 5.43}, "Co": {"Vzz_1e21_V_per_m2": 6.26, "asymmetry": 0.33, "Vzz_axis": "along b", "isotope": "59Co", "quadrupole_coupling_size_MHz": 63.6, "highest_NQR_line_MHz": 13.5}, "Ge": {"Vzz_1e21_V_per_m2": 4.96, "asymmetry": 0.24, "isotope": "73Ge", "quadrupole_coupling_size_MHz": 23.5, "highest_NQR_line_MHz": 3.9}, "N": {"Vzz_1e21_V_per_m2": 1.9, "asymmetry": 0.67, "isotope": "14N", "quadrupole_coupling_size_MHz": 0.939, "highest_NQR_line_MHz": 0.863}}}, "ground_state": {"method": "r²SCAN", "program": "dft", "energy_above_hull_meV_per_atom": 38, "magnetic_order": "antiferromagnetic"}, "notes_on_the_results": {"notes": ["By Löwdin's projections, Co's d orbitals hold 7.72 electrons, and dxy + dx²−y² − (dxz + dyz)/2 − dz² is +0.49, with z along the axis of Vzz. These counts move charge from anions to cations, so they compare only between sites with like neighbours, and to about 0.03 electron. A positive imbalance makes Vzz more positive, but uneven p orbitals, which aren't counted, often outweigh it.", "At Sr, Ge and N, a coarser mesh of k-points may change the gradient by up to a quarter, or by 0.04 × 10²¹ V/m² where it is small."]}, "run_times": {"this_property": ["r²SCAN single point with electric field gradients, 2 runs (20 atoms, spin-polarised): 34 s (324 k-points) and 59 s (640 k-points) on 16 vCPUs (AMD EPYC).", "r²SCAN single point (20 atoms, 400 k-points, spin-polarised): 68 s on 16 vCPUs (AMD EPYC).", "Together these used 43 vCPU-minutes."]}}